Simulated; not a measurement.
{"formula": "YRhIr", "space_group": "Imma", "property": "surface energy and work function", "of": {"face": "(1 0 1)", "terminations": ["Ir, with Y at 0.54 Å beneath it as cut", "Y, with Rh2Ir at 1.63 Å beneath it as cut"]}, "method": {"name": "r²SCAN on a slab", "program": "dft", "known_error": "In our r²SCAN tests, work functions were 0.2 eV too low on average and up to 0.7 (37 faces of 16 crystals), and five elements' mean surface energies within 21% of measurement; compounds' are untested."}, "notes": ["The surface stress is rough: in our test on one face of a metal, it went from 0.8 to 1.9 N/m with the mesh and the thickness.", "The cut breaks 20.4 Y–Ir (3.11 to 3.12 Å), 16.4 Y–Rh (3.11 Å), 12.3 Y–Y (3.24 to 3.27 Å), 8.2 Rh–Ir (2.66 Å) and 4.1 Ir–Ir (2.66 Å) bonds per nm², for the two new faces together.", "The slab's two sides differ, so its energy and stress are their means, and any pair of numbers is in the order of the terminations.", "The slab is bare and stoichiometric. A learned potential (PET-OMat) chose its cut and starting positions, from which r²SCAN relaxed it, with its middle held. A reconstruction may have been missed, and no other thickness was tried.", "The values leave out spin–orbit coupling."], "values": {"mean_surface_energy_J_per_m2": 2.16, "work_function_eV": [3.47, 2.24], "mean_tensile_surface_stress_averaged_over_directions_N_per_m": 3.3, "outer_atoms_move_out_from_slab_middle_A": [{"Ir": -0.11}, {"Y": -0.26}]}, "structure": {"cell": {"a": 5.313, "b": 5.303, "c": 7.538}, "sites": [["Y", "4e", 0, 0.25, 0.6239], ["Rh", "4a", 0, 0, 0], ["Ir", "4c", 0.25, 0.25, 0.25]], "relaxed_in": "r²SCAN", "starting_structure": "a calculated one from the Alexandria database", "slab": {"atoms": 24, "thickness_A": 17.4, "surface_cell": {"a": 5.3, "b": 5.32, "gamma": 119.9}}}, "ground_state": {"method": "r²SCAN", "program": "dft", "energy_above_hull_meV_per_atom": 0, "magnetic_order": "none"}, "notes_on_the_results": {"notes": ["Another cut of this face gives 2.09 J/m², as the mean of its two sides.", "Another cut of this face gives 2.11 J/m²."]}, "run_times": {"this_property": ["The learned potential PET-OMat, first guess at the structure, which DFT may not use (6 atoms): 9 s on 4 vCPUs (AMD EPYC).", "The learned potential PET-OMat, screening and relaxations of candidate slabs, 3 runs (at most 112 atoms): from 32 s (1 face) to 3.4 min (12 faces) on 16 vCPUs, summing to 4.8 min.", "r²SCAN relaxation in a fixed cell, 7 runs (cell with vacuum): from 21 s (24 atoms, 49 k-points, 5 steps) to 2.2 min (48 atoms, 28 k-points, 6 steps) on 16 vCPUs, summing to 8.6 min.", "r²SCAN single point, 12 runs: from 19 s (6 atoms, 2,178 k-points) to 3.1 min (48 atoms, 66 k-points, cell with vacuum) on 16 vCPUs, summing to 15 min.", "r²SCAN single point, 2 runs (6 atoms, 1,815 k-points): 92 to 95 s each on 4 vCPUs (Intel Xeon).", "Together these used 7.9 vCPU-hours.", "These runs were for 7 cuts of its faces together."]}}